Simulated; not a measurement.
{"formula": "Sb2TeS2", "space_group": "R-3m", "property": "Seebeck coefficient against doping and temperature", "of": {"carriers": "electrons"}, "method": {"name": "Boltzmann equation at a constant relaxation time, on HSE06's bands with spin–orbit coupling, as our own script fitted them to its levels and r²SCAN's", "program": "The DFT code and BoltzTraP2 26.3.1", "known_error": "In our tests on 16 doped crystals with gaps under 1 eV in r²SCAN, it missed 66 measured coefficients by 20 μV/K in the median, and nine in ten by under 70. Our checks add no k-points between the lines that a note describes, so a value can occasionally be off by several times what they show, above all where many bands cross near an edge, as in a supercell."}, "notes": ["Each mass is that of one parabolic band with as many electrons and the same conductivity or Seebeck coefficient. Those are of the electrons alone, and count the undoped crystal's own among them.", "The values without an axis are for grains of all orientations side by side.", "While one sign of carrier conducts, the coefficient depends on how the relaxation time changes with energy, and not on its length. The second set of values has scattering in proportion to the density of states, which in doped crystals missed measurements by more, nearly always falling short, and sometimes had the wrong sign.", "Doping only moves the Fermi level in the static crystal's bands, which is crude at 10²¹ per cm³. Phonon drag and polarons are left out, and whether the crystal can be so doped or so heated isn't calculated.", "The remaining notes are on the crystal's structure and ground state.", "Without spin–orbit coupling, a narrow gap in r²SCAN+rVV10 of a compound of Sb, Te, Hg or Tl can be too wide as well as too narrow.", "With spin–orbit coupling a gap in r²SCAN+rVV10 is usually too narrow, so it needn't be nearer the real one than the gap without."], "caution": "Some of these results are doubtful; see the notes after them.", "structure": {"cell": {"a": 4.026, "c": 28.829}, "sites": [["Sb", "6c", 0, 0, 0.4063], ["Te", "3a", 0, 0, 0], ["S", "6c", 0, 0, 0.2137]], "relaxed_in": "r²SCAN+rVV10", "starting_structure": "a calculated one from the Alexandria database"}, "values": {"net_doping_per_cm3": [1e+18, 1e+19, 1e+20, 1e+21], "seebeck_coefficient_microvolt_per_K": {"300 K": [-481, -286, -116, -46], "600 K": [-582, -385, -200, -89], "900 K": [-580, -456, -267, -124]}, "seebeck_coefficient_with_scattering_by_density_of_states_microvolt_per_K": {"300 K": [-418, -225, -61, -14], "600 K": [-510, -313, -126, -22], "900 K": [-548, -374, -182, -47]}, "seebeck_coefficient_by_axis_microvolt_per_K": {"a": {"300 K": [-482, -287, -116, -45], "600 K": [-581, -384, -198, -87], "900 K": [-594, -454, -265, -123]}, "c": {"300 K": [-474, -280, -117, -60], "600 K": [-594, -398, -217, -103], "900 K": [-469, -473, -286, -132]}}, "conductivity_over_relaxation_time_1e18_per_ohm_m_s": {"300 K": [0.13, 1.3, 11, 46], "600 K": [0.091, 0.9, 8.1, 47], "900 K": [0.078, 0.68, 6.4, 45]}, "conductivity_over_relaxation_time_by_axis_1e18_per_ohm_m_s": {"a": {"300 K": [0.17, 1.7, 15, 60], "600 K": [0.12, 1.2, 11, 62], "900 K": [0.1, 0.92, 8.6, 60]}, "c": {"300 K": [0.034, 0.33, 2.7, 16], "600 K": [0.025, 0.24, 2.2, 16], "900 K": [0.025, 0.2, 1.9, 16]}}, "undoped_seebeck_coefficient_microvolt_per_K": {"600 K": -366, "900 K": -225}, "undoped_seebeck_coefficient_with_scattering_by_density_of_states_microvolt_per_K": {"600 K": -769, "900 K": -512}, "undoped_seebeck_coefficient_by_axis_microvolt_per_K": {"a": {"600 K": -504, "900 K": -314}, "c": {"600 K": 326, "900 K": 218}}, "undoped_conductivity_over_relaxation_time_1e18_per_ohm_m_s": {"600 K": 0.00057, "900 K": 0.033}, "undoped_conductivity_over_relaxation_time_by_axis_1e18_per_ohm_m_s": {"a": {"600 K": 0.00071, "900 K": 0.041}, "c": {"600 K": 0.00028, "900 K": 0.017}}, "undoped_carriers_of_each_sign_per_cm3": {"600 K": 4300000000000000.0, "900 K": 3.3e+17}, "fermi_level_above_the_conduction_band_bottom_eV": {"300 K": [-0.08, -0.02, 0.07, 0.24], "600 K": [-0.23, -0.11, 0.03, 0.23], "900 K": [-0.4, -0.23, -0.04, 0.21]}, "conductivity_mass_in_electron_masses": {"300 K": [0.22, 0.22, 0.26, 0.62], "600 K": [0.31, 0.31, 0.35, 0.6], "900 K": [0.41, 0.41, 0.44, 0.62]}, "seebeck_mass_in_electron_masses": {"300 K": [0.91, 0.91, 0.93, 1.6], "600 K": [1.0, 1.0, 1.0, 1.6], "900 K": [1.2, 1.2, 1.2, 1.6]}, "highest_power_factor_over_relaxation_time_1e10_W_per_m_K2_s": {"300 K": 15, "600 K": 37, "900 K": 70}, "doping_at_that_power_factor_per_cm3": {"300 K": 6e+19, "600 K": 1e+21, "900 K": 1e+21}, "seebeck_coefficient_at_that_power_factor_microvolt_per_K": {"300 K": -153, "600 K": -89, "900 K": -124}, "with_a_coefficient_of_at_least_100_microvolt_per_K": {"highest_power_factor_over_relaxation_time_1e10_W_per_m_K2_s": {"600 K": 34}, "doping_at_that_power_factor_per_cm3": {"600 K": 2e+20}, "seebeck_coefficient_at_that_power_factor_microvolt_per_K": {"600 K": -155}}, "gap_of_these_bands_eV": 1.08}, "ground_state": {"method": "r²SCAN+rVV10", "program": "dft", "energy_above_hull_meV_per_atom": 109, "magnetic_order": "none"}, "notes_on_the_results": {"notes": ["The bands are r²SCAN's, corrected by a fit to HSE06's own levels at 56 k-points. Near the edges the fit misses a point that is left out of it by about 6 meV, on average.", "The bands have a gap of 1.08 eV, against a gap of 0.82 eV in r²SCAN with spin–orbit coupling.", "Within 0.3 eV of their bottom, the conduction bands have minima at a point near k = (0, 0.13, 1.2) (6 valleys), at Γ (one valley, 0.01 eV higher) and at the zone-boundary point k = (0.5, 0, 0.5) (3 valleys, 0.20 eV higher). Here k is in the reciprocal axes of the conventional cell. Valleys with a barrier of under 15 meV between them count as one. Where two bands cross, the interpolation can make the crossing look like a valley.", "The sums count the calculated bands' states within 1.2 eV of the band edges, with BoltzTraP2's limit on the Fermi function's argument (fd._FD_XMAX) set to 60. For the second set, our script finds the mean squared velocity at each energy in bins of 0.005 meV, on up to eight randomly shifted k-meshes.", "BoltzTraP2 interpolated the bands from 2,587 k-points that symmetry leaves distinct, and misses further points near the edges by about 1 meV. The crystal's lattice planes lie up to 9.6 Å apart, so each k-point near a band edge was put on a line of 16 across the zone, at right angles to those planes. As a check, the sums were repeated with lines of half as many, and with a Fourier series that is smoother from one line to the next, each time with other random shifts. That changes the given tables of Seebeck coefficients and conductivities by 1% or less, with a coefficient's size taken as at least 86 μV/K and at most 500.", "The undoped crystal's own electrons and holes change the coefficient by 10 μV/K or more up to 10¹⁸ per cm³ at 900 K, and the second set's often at heavier doping and lower temperature too. Those values hang on the gap, and on giving electrons and holes the same relaxation time.", "The undoped values hang on the gap, and the coefficient above all on the assumption that electrons and holes have the same relaxation time. At 600 K they hold only for a perfect crystal, since a real one's defects can outnumber so few carriers. At 300 K so few carriers cross the gap that they aren't given.", "The highest power factor is sought among the dopings of 10¹⁷ to 10²¹ per cm³ that give the coefficient the carriers' own sign, and leave the Fermi level within 0.5 eV of the gap. At 600 and 900 K it is still rising at one of those limits. At 600 K its coefficient is under 100 μV/K in size, so the carriers' own conduction of heat would leave a poor thermoelectric.", "The remaining notes are on the crystal's structure and ground state.", "Another structure of this formula, one built by analogy with a form of Sb₂TeSe₂, in space group R3m, lies 65 meV per atom below the crystal."]}, "run_times": {"this_property": ["r²SCAN single point, 2 runs (5 atoms): 5 s (100 k-points) and 7 s (392 k-points) on 4 vCPUs (AMD EPYC).", "r²SCAN single point with band energies, 4 runs (5 atoms, 100 k-points): from 5 s (bands at 11 k-points) to 8 s (bands at 30 k-points) on 4 vCPUs (AMD EPYC), summing to 29 s.", "r²SCAN+SOC single point with band energies, 3 runs (5 atoms, 100 k-points): from 11 s (bands at 48 k-points) to 28 s (bands at 214 k-points) on 16 vCPUs (Intel Xeon), summing to 54 s.", "r²SCAN+SOC single point with band energies, 5 runs (5 atoms, 100 k-points): from 10 s (bands at 2 k-points) to 19 s (bands at 20 k-points) on 4 vCPUs (Intel Xeon), summing to 74 s.", "Gaussian-process model of a hybrid's correction to the bands, 3 runs: 2 s each on 4 vCPUs (AMD EPYC), summing to 6 s.", "HSE06+SOC single point with band energies, 2 runs (5 atoms, 50 k-points, light settings): 1.8 min (bands at 26 k-points) and 2.2 min (bands at 20 k-points) on 16 vCPUs (Intel Xeon).", "r²SCAN+SOC single point with band energies, 10 runs (5 atoms, 100 k-points): from 40 s to 85 s (both of those: bands at 214 k-points) on 16 vCPUs (Intel Xeon), summing to 11 min.", "BoltzTraP2, band interpolation and Boltzmann transport (5 atoms, 6 bands, 2,587 irreducible k-points): 3.0 min on 16 vCPUs (AMD EPYC).", "BoltzTraP2, band interpolation and Boltzmann transport, 2 runs (5 atoms, 6 bands): 1.7 min (1,375 irreducible k-points) and 1.7 min (2,587 irreducible k-points) on 4 vCPUs (AMD EPYC).", "BoltzTraP2, band interpolation and search for valleys (5 atoms, 6 bands, 454 irreducible k-points): 26 s on 4 vCPUs (AMD EPYC).", "Together these used 5.3 vCPU-hours."]}}